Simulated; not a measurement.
{"formula": "MgZn7Ga12", "space_group": "R-3", "property": "relaxed structure and formation energy", "method": {"name": "r²SCAN", "program": "dft", "known_error": "On alloys and other crystals with few anions or none in our tests, it missed measured formation enthalpies by 0.05 eV per atom and volumes by 1.5% on average. Its competing phases and elements may have used any of our builds. Put on one zero, their energies agreed within 0.13 meV per atom in nine of ten, but about one magnetic run in fifty ended in another state."}, "notes": ["The hull is built from a list of measured and predicted phases of these elements, in the same method. Most of those were relaxed by a learned potential and then loosely by DFT, which in a few left the potential's cell as it was.", "The states at the Fermi level are averaged over about 0.1 eV.", "A label such as Zn1 counts that element's sites, in the structure's order.", "The formation energy is relative to hcp Mg, hcp Zn and α-Ga.", "Our list of phases has no other structure of this formula, so none was compared."], "structure": {"cell": {"a": 11.093, "c": 9.801}, "sites": [["Mg", "3a", 0, 0, 0], ["Zn", "3b", 0, 0, 0.5], ["Zn", "18f", 0.0051, 0.1383, 0.7276], ["Ga", "18f", 0.0552, 0.7948, 0.9195], ["Ga", "18f", 0.0448, 0.5038, 0.1527]], "relaxed_in": "r²SCAN", "before_relaxation": {"source": "a calculated one from the Alexandria database", "space_group": "R-3", "cell": {"a": 11.605, "c": 9.328}, "sites": [["Mg", "3a", 0, 0, 0], ["Zn", "3b", 0, 0, 0.5], ["Zn", "18f", 0.0135, 0.1415, 0.7406], ["Ga", "18f", 0.0415, 0.7799, 0.9277], ["Ga", "18f", 0.0499, 0.5007, 0.1413]]}}, "values": {"formation_energy_eV_per_atom": 0.082, "energy_above_hull_meV_per_atom": 109, "cohesive_energy_eV_per_atom": 2.22, "band_gap_eV": 0.0, "states_at_fermi_level_per_eV_per_atom": 0.34, "unenhanced_sommerfeld_coefficient_mJ_per_K2_per_mol_of_atoms": 0.79, "density_g_per_cm3": 6.29, "volume_Å3_per_atom": 17.41, "magnetic_order": "none", "dimensions_of_bonding": 3, "is_polar": false, "nearest_neighbours_Å": {"Zn–Ga": 2.58, "Zn–Zn": 2.61, "Mg–Ga": 2.75}, "neighbours": {"Mg": "6 Ga at 2.75 Å and 6 Zn at 3.07 Å [distorted icosahedron]", "Zn1": "6 Zn at 2.69 Å and 6 Ga at 2.78 Å [cuboctahedron]", "Zn2": "6 Ga (5 at 2.58 to 2.82 and 1 at 3.24 Å), 3 Zn (2 at 2.61 and 1 at 2.69 Å) and 1 Mg at 3.07 Å", "Ga1": "3 Zn (1 at 2.58, 1 at 2.70 and 1 at 3.24 Å), 6 Ga at 2.75 to 3.07 Å and 1 Mg at 2.75 Å", "Ga2": "4 Zn at 2.59 to 2.82 Å and 6 Ga at 2.75 to 3.14 Å"}, "lowest_mixture_of_other_formulas": [{"formula": "Ga", "share_of_atoms": 0.6}, {"formula": "Mg2Zn11", "space_group": "Pm-3", "share_of_atoms": 0.325, "formation_energy_eV_per_atom": -0.084, "structure_is_from": "the Materials Project"}, {"formula": "Zn", "share_of_atoms": 0.075}], "energy_above_that_mixture_meV_per_atom": 109}, "notes_on_the_results": {"notes": ["DFT reaches this structure both by itself and after a learned potential has taken the relaxation's first steps. No distortion of lower symmetry was looked for, except any that an order of spins or orbitals brings, so the crystal may be unstable against one.", "No lower state came from starting with parallel spins."]}, "run_times": {"relaxation_and_ground_state": ["The learned potential PET-MAD, first guess at the structure, which DFT may not use (20 atoms): 11 s on 4 vCPUs (AMD EPYC).", "r²SCAN single point, 3 runs (20 atoms): from 15 s (3×3×3 k-mesh, spin-polarised) to 19 s (28 k-points, spin-polarised) on 4 vCPUs (Intel Xeon), summing to 51 s.", "r²SCAN single point, 3 runs (20 atoms): from 5 s (100 k-points, spin-polarised, light settings) to 13 s (7×7×7 k-mesh) on 16 vCPUs, summing to 27 s.", "r²SCAN relaxation, 4 runs (20 atoms): from 11 s (54 k-points, 6 steps) to 20 s (5×5×5 k-mesh, 8 steps) on 16 vCPUs, summing to 66 s.", "r²SCAN single point with band energies (20 atoms, 144 k-points, bands at 136 k-points): 43 s on 16 vCPUs (Intel Xeon).", "Together these used 40 vCPU-minutes."]}}